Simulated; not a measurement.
{"material": "amorphous Hf₅₄Al₂₁Sc₁₅Mg₁₀ oxide", "family": "amorphous high-κ oxides", "design": {"base": "Hf", "second": "Sc", "second_percent": 15, "third": "Al", "third_percent": 21, "fourth": "Mg", "fourth_percent": 10, "nitrogen": 0}, "nominal_atomic_percent": {"Al": 7.72, "Hf": 19.85, "Mg": 3.68, "O": 63.24, "Sc": 5.51}, "method": "One cell of this glass, which learned potentials quenched from the melt and DFT then relaxed. One cell's values scatter about the glass's. Springs kept the hot anions from pairing. So fast a quench leaves more disorder than a real glass has, and the composition may really crystallise or unmix. VASP then calculated the cells in r²SCAN+rVV10 at one k-point, without spin. A cell counts as relaxed if no force is over 0.15 eV/Å. A learned potential proposes how the ions follow a strain or a field, and directions in which it slides are pinned. That can leave one cell's modulus a fifth too high. The moduli are Voigt's averages, an upper bound. Neighbours are counted within 1.32 times the cation's usual distance to its three nearest anions, and their means are over the cations. The mean bond length averages each kind of bond's median. The formation energy is from the elements' crystals and molecules, whose runs had their own cutoff and k-meshes, with no correction. The electrons' responses are plain r²SCAN's. The spectrum is of independent electrons on a finer mesh, with the empty bands raised by HSE06's shift. Tauc's line is fitted where α is 30,000 to 200,000 per cm, and no gap is given where it ends well below the cells' lowest transitions. The index is at 633 nm, from ε∞ in a finite field, with that spectrum's dispersion.", "check_against_measurements": {"summary": "Against measurements on dense films and bulk glasses of oxides and oxynitrides, this method's mean error, and its root-mean-square error in a change, were: density 1% low and 5% (45 cases); Young's modulus 18% low and 21% (29 cases); index 1% high and 3% (34 cases); dielectric constant κ 3% low and 37% (76 cases); Tauc gap 13% low and 23% (31 cases, and 1 with no value). Over amorphous materials of all sorts, they were 1% high and 2% for 50 bond lengths, and 1% high and 13% for 53 coordination numbers. No formation energy or thermal conductivity was compared.", "properties": {"density": {"bar": "met", "least_change_taken_as_resolved": "12%"}, "Young's modulus": {"bar": "missed, with an error in a change of 21% (23% among films), against a bar of 11% and 64% for predicting no change", "least_change_taken_as_resolved": "26%"}, "refractive index": {"bar": "missed, with an error in a change of 4.1% among films, against a bar of 3.5% and 19% for predicting no change", "least_change_taken_as_resolved": "7%"}, "dielectric constant κ": {"bar": "missed, with an error in a change of 37% (45% among films), against a bar of 15% and 90% for predicting no change", "least_change_taken_as_resolved": "57%"}, "Tauc gap": {"bar": "missed, with an error in a change of 23%, against a bar of 9% and 39% for predicting no change", "least_change_taken_as_resolved": "26%"}, "mean bond length": {"bar": "missed, with an error in a change of 2.7% among films, against a bar of 2% and 22% for predicting no change", "least_change_taken_as_resolved": "4%"}, "mean coordination number": {"bar": "missed, with an error in a change of 13% (15% among films), against a bar of 10% and 69% for predicting no change", "least_change_taken_as_resolved": "17%"}}}, "atoms_in_the_cell": {"Al": 7, "Hf": 20, "Mg": 4, "O": 62, "Sc": 5}, "density_g_per_cm3": 7.086, "youngs_modulus_gpa": 139.4, "mean_coordination": 5.556, "mean_bond_length_angstrom": 2.045, "formation_energy_ev_per_atom": -3.543, "static_dielectric_constant": 16.284, "refractive_index": 1.983, "tauc_gap_ev": 5.411, "bulk_modulus_gpa": 114.956, "shear_modulus_gpa": 53.702, "electronic_dielectric_constant": 3.824, "hse06_gap_between_levels_at_gamma_ev": 5.326, "failures": [], "structure_from_the_learned_potential": {"cubic_cell_side_angstrom": 10.603, "positions_angstrom": {"Al": [[0.018, 0.331, 5.781], [7.196, 6.928, 7.87], [3.383, 7.979, 0.909], [3.442, 7.205, 5.419], [4.332, 5.521, 0.592], [7.448, 8.714, 5.665], [7.824, 1.497, 1.168]], "Hf": [[9.173, 3.092, 7.044], [6.762, 1.34, 8.586], [3.032, 0.19, 9.489], [10.409, 2.967, 1.028], [7.543, 8.722, 10.369], [0.121, 8.861, 0.805], [2.415, 3.497, 8.813], [7.635, 5.633, 4.796], [10.391, 5.899, 9.36], [5.121, 0.151, 1.543], [8.943, 9.749, 3.305], [6.601, 4.134, 2.323], [5.829, 7.554, 2.903], [4.677, 9.065, 7.638], [7.258, 1.617, 4.8], [3.356, 1.754, 6.065], [7.439, 4.595, 9.809], [0.585, 5.911, 5.881], [0.819, 2.93, 4.26], [10.116, 5.628, 2.687]], "Mg": [[1.126, 8.557, 3.635], [4.751, 2.871, 0.417], [2.388, 7.166, 8.75], [9.931, 8.73, 7.76]], "O": [[6.136, 5.23, 0.577], [4.043, 6.701, 2.015], [9.668, 6.14, 4.703], [0.43, 3.875, 6.196], [5.864, 9.236, 6.083], [9.572, 1.826, 5.399], [6.229, 2.904, 9.537], [0.188, 10.229, 2.469], [8.348, 6.672, 9.475], [3.824, 3.489, 7.229], [2.845, 9.074, 8.583], [3.558, 10.298, 6.203], [1.571, 5.248, 8.482], [2.075, 8.758, 1.786], [9.932, 3.555, 2.986], [3.673, 4.178, 10.114], [8.302, 8.046, 7.001], [6.094, 2.022, 1.687], [4.464, 4.1, 1.961], [6.037, 9.693, 2.967], [8.319, 4.67, 6.408], [0.798, 7.455, 10.114], [3.588, 6.812, 10.213], [1.742, 7.412, 5.156], [1.473, 1.214, 5.285], [6.298, 8.314, 8.708], [3.617, 1.338, 0.481], [7.589, 7.824, 4.124], [10.359, 9.485, 4.811], [7.19, 2.168, 6.767], [10.54, 7.531, 2.413], [6.97, 0.205, 10.594], [0.856, 2.657, 9.869], [3.838, 7.17, 7.181], [3.668, 0.233, 2.933], [10.458, 5.044, 0.692], [3.733, 5.496, 5.314], [9.465, 9.36, 9.641], [0.078, 6.935, 7.518], [2.911, 3.027, 4.493], [9.256, 4.235, 8.856], [2.495, 1.525, 8.069], [9.494, 1.259, 0.554], [6.326, 7.895, 1.031], [1.288, 10.481, 10.516], [6.29, 5.432, 8.432], [1.321, 4.996, 3.772], [1.296, 2.268, 2.253], [5.852, 5.629, 3.615], [8.123, 5.565, 2.631], [8.107, 3.353, 0.909], [8.753, 1.656, 8.573], [6.401, 6.464, 6.207], [4.171, 9.475, 0.333], [4.3, 8.102, 4.215], [5.258, 1.421, 5.046], [7.227, 3.543, 4.179], [0.002, 10.523, 7.458], [7.944, 10.305, 5.091], [8.15, 0.969, 2.887], [5.002, 0.304, 8.53], [8.709, 8.974, 1.436]], "Sc": [[4.701, 10.071, 4.568], [4.838, 5.285, 7.0], [3.404, 4.719, 3.557], [10.339, 0.704, 9.328], [1.997, 0.447, 1.864]]}}, "structure_relaxed_by_dft": {"cubic_cell_side_angstrom": 10.593, "positions_angstrom": {"Al": [[0.012, 0.34, 5.757], [7.177, 6.924, 7.859], [3.366, 7.964, 0.898], [3.437, 7.204, 5.417], [4.337, 5.515, 0.585], [7.435, 8.698, 5.654], [7.826, 1.491, 1.167]], "Hf": [[9.176, 3.077, 7.051], [6.758, 1.33, 8.581], [3.024, 0.197, 9.472], [10.397, 2.974, 1.033], [7.554, 8.685, 10.34], [0.125, 8.868, 0.808], [2.415, 3.492, 8.793], [7.63, 5.609, 4.798], [10.392, 5.898, 9.35], [5.151, 0.12, 1.511], [8.937, 9.719, 3.296], [6.595, 4.117, 2.325], [5.824, 7.533, 2.905], [4.666, 9.063, 7.625], [7.263, 1.605, 4.792], [3.351, 1.746, 6.052], [7.429, 4.591, 9.803], [0.608, 5.893, 5.887], [0.819, 2.93, 4.247], [10.108, 5.639, 2.697]], "Mg": [[1.129, 8.561, 3.645], [4.747, 2.861, 0.41], [2.383, 7.17, 8.735], [9.932, 8.739, 7.724]], "O": [[6.145, 5.244, 0.591], [4.042, 6.692, 2.007], [9.663, 6.105, 4.725], [0.436, 3.854, 6.207], [5.849, 9.211, 6.066], [9.562, 1.828, 5.373], [6.231, 2.906, 9.524], [0.196, 10.228, 2.478], [8.34, 6.686, 9.484], [3.826, 3.479, 7.218], [2.826, 9.073, 8.564], [3.545, 10.277, 6.187], [1.572, 5.248, 8.452], [2.066, 8.736, 1.792], [9.914, 3.558, 2.99], [3.682, 4.178, 10.085], [8.289, 8.043, 6.999], [6.093, 2.016, 1.683], [4.463, 4.093, 1.944], [6.047, 9.683, 2.981], [8.293, 4.643, 6.422], [0.803, 7.445, 10.125], [3.58, 6.798, 10.194], [1.737, 7.411, 5.159], [1.472, 1.205, 5.251], [6.287, 8.318, 8.69], [3.633, 1.325, 0.475], [7.576, 7.798, 4.124], [10.343, 9.467, 4.819], [7.209, 2.142, 6.763], [10.493, 7.555, 2.45], [6.962, 0.21, 10.575], [0.861, 2.659, 9.86], [3.84, 7.168, 7.175], [3.689, 0.224, 2.914], [10.456, 5.054, 0.704], [3.701, 5.491, 5.326], [9.467, 9.359, 9.619], [0.074, 6.937, 7.512], [2.915, 3.033, 4.496], [9.25, 4.246, 8.852], [2.471, 1.525, 8.045], [9.495, 1.253, 0.569], [6.291, 7.943, 1.023], [1.287, 10.476, 10.516], [6.269, 5.443, 8.443], [1.315, 5.002, 3.775], [1.307, 2.283, 2.248], [5.833, 5.605, 3.623], [8.11, 5.56, 2.642], [8.105, 3.352, 0.906], [8.743, 1.681, 8.603], [6.391, 6.451, 6.205], [4.136, 9.465, 0.323], [4.301, 8.083, 4.209], [5.256, 1.413, 5.056], [7.219, 3.532, 4.178], [10.571, 10.553, 7.442], [7.939, 10.284, 5.084], [8.144, 0.957, 2.878], [4.983, 0.316, 8.519], [8.7, 8.969, 1.418]], "Sc": [[4.689, 10.06, 4.546], [4.828, 5.275, 7.002], [3.409, 4.719, 3.556], [10.327, 0.709, 9.327], [2.013, 0.456, 1.871]]}}, "run_times": ["melt and quench on the learned potential PET-MAD-S 1.6 (with VASP's single points, to correct its pressure), 6 runs (98 to 103 atoms): 5,812 to 8,053 s each on 4 vCPUs (AMD EPYC, Intel Xeon).", "r²SCAN+rVV10 relaxation in VASP, 6 runs (98 to 103 atoms): 301 to 1,482 s each on 16 vCPUs (AMD EPYC, Intel Xeon).", "r²SCAN response to a field in VASP, 4 runs (98 to 103 atoms): 1,814 to 2,163 s each on 16 vCPUs (AMD EPYC).", "r²SCAN+rVV10 force constants in VASP, 4 runs (98 to 103 atoms): 729 to 1,220 s each on 16 vCPUs (AMD EPYC, Intel Xeon).", "r²SCAN+rVV10 elastic constants in VASP, 6 runs (98 to 103 atoms): 1,066 to 3,000 s each on 16 vCPUs (AMD EPYC, Intel Xeon).", "HSE06 levels in VASP, 4 runs (98 to 103 atoms): 163 to 367 s each on 16 vCPUs (AMD EPYC, Intel Xeon).", "r²SCAN optical spectrum in VASP, 4 runs (98 to 103 atoms): 502 to 1,246 s each on 16 vCPUs (AMD EPYC, Intel Xeon)."]}